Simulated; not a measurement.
{"formula": "Ba2MgIn3Ge4", "space_group": "P-4m2", "property": "orbital make-up of the electronic states", "method": {"name": "r²SCAN, with Löwdin's projections of the states", "program": "our DFT code", "known_error": "In our tests on 61 crystals, our DFT code and VASP agreed within 0.05 eV on a centre and 1 point on a share nine times in ten, but another choice of orbitals often changes a share by 10 to 60% of itself, and typically moves a centre by 0.1 eV, or by 0.3 for an early metal's d and 0.7 for a metal's p."}, "notes": ["Our DFT code projects the states on free atoms' orbitals, made orthogonal by Löwdin's method, and our own script averages over energy, so counts and shares are approximate.", "A shell's centre is the mean energy of the middle 80% of its filled states, over all its element's atoms, and its marks are the means around their 10% and 90% points. Its count includes its share of the bonds, so a formally empty shell has one too.", "Energies are from the Fermi level, and states are counted down to −17 eV. A shell may have gaps between its marks, so its centre is a mean and needn't be a level. Weight in a distant band can pull a mark far out, and the centre too.", "Densities of states are of both spins, and are converged to about 5%, except beside narrow peaks and in dips. Those at the Fermi level are averaged over about 0.1 eV, so beside a steep edge they take in its tail.", "The rest of the states lies in shells that aren't named, such as most elements' outer s, or in no orbital, as between the atoms. Most metals' empty p shells aren't projected on, so their neighbours' counts and shares take in part of that weight.", "The empty d shell of Ba is projected on for the shares, and not for the counts.", "The d shell of Ba is wide enough to take in part of the neighbours' states, so its weight at the Fermi level can be too high.", "These states are calculated without spin–orbit coupling, which would split Ba 5p and In 5p."], "values": {"filled_shells": {"Ba 5p": {"electrons_per_atom": 6.0, "centre_eV": -14.45, "lower_mark_eV": -14.6, "upper_mark_eV": -14.0}, "In 5s": {"electrons_per_atom": 1.2, "centre_eV": -6.26, "lower_mark_eV": -10.0, "upper_mark_eV": -2.3}, "In 5p": {"electrons_per_atom": 2.1, "centre_eV": -4.19, "lower_mark_eV": -9.9, "upper_mark_eV": -1.2}, "Ge 4s": {"electrons_per_atom": 1.5, "centre_eV": -8.45, "lower_mark_eV": -10.3, "upper_mark_eV": -3.3}, "Ge 4p": {"electrons_per_atom": 3.3, "centre_eV": -2.8, "lower_mark_eV": -6.4, "upper_mark_eV": -0.9}}, "states_at_the_fermi_level_per_eV_per_atom": 0.26, "mean_states_per_eV_per_atom_in_ranges_from_the_fermi_level": {"−1.5 to 0 eV": 0.31, "−0.3 to 0 eV": 0.27, "0 to 0.3 eV": 0.29, "0 to 1.5 eV": 0.46}, "shares_at_the_fermi_level_percent": {"Ge 4p": 38, "In 5p": 21, "Ba 5d": 15, "In 5s": 10, "Ge 4s": 8, "the rest": 9}, "states_at_the_fermi_level_per_eV_per_atom_of_its_element": {"Ba 5d": 0.19, "In 5s": 0.085, "In 5p": 0.18, "Ge 4s": 0.048, "Ge 4p": 0.24}}, "structure": {"cell": {"a": 4.996, "c": 10.641}, "sites": [["Ba", "2g", 0, 0.5, 0.2629], ["Mg", "1a", 0, 0, 0], ["In", "1b", 0.5, 0.5, 0], ["In", "2g", 0, 0.5, 0.6204], ["Ge", "1c", 0.5, 0.5, 0.5], ["Ge", "1d", 0, 0, 0.5], ["Ge", "2g", 0, 0.5, 0.8748]], "relaxed_in": "r²SCAN", "starting_structure": "a calculated one from the Alexandria database"}, "ground_state": {"method": "r²SCAN", "program": "our DFT code", "energy_above_hull_meV_per_atom": 54, "magnetic_order": "none"}, "notes_on_the_results": {"notes": ["Within 1.5 eV of the Fermi level the density of states, per eV and atom and averaged over about 0.1 eV, is highest (0.58) at the upper end of that range. Within 1.5 eV of the Fermi level it is lowest (0.14) at −0.55 eV."]}, "run_times": {"this_property": ["Our DFT code, r²SCAN single point with density of states, 2 runs (10 atoms, 196 k-points, 1,183-point k-mesh for the density of states): 32 to 36 s each on 16 vCPUs (AMD EPYC).", "Of these, the runs added for the analysis of the shells (methods run: r²SCAN) used 8.5 vCPU-minutes.", "Of these, the runs added for the analysis of the Fermi level (methods run: r²SCAN) used 9.6 vCPU-minutes.", "A calculation may also rest on runs that weren't added for it."]}}